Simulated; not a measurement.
{"series": "The resistivity of foreign atoms on the Al site 4i (number 4) of Al8Mo3", "what_changes": "the foreign element", "about": "These values are gathered from the members' own records, and the series may have further members that aren't given here. A pair of members is compared in the methods that have both. The methods disagree on it if two put it in opposite orders, each by more than any stated margin, and it's otherwise too close to tell if one is within that margin. Signs are counted likewise. A percentage is null where the mean size is within the margin. Agreement between methods doesn't show that they're right.", "quantities": [{"quantity": "the added resistivity in the dilute limit, in µΩ·cm per at.%, as a mean over directions", "methods_and_checks": ["The cold residual resistivity of a lone relaxed defect, by plane-wave PAW DFT, with no spin–orbit coupling. This method passed its lab check on elemental metals. The main method differed from the measured residual resistivities of 67 solutes and vacancies, in 12 elemental metals, by 30% on average, where our limit for passing is 35%. The 6 vacancies were off by a factor of 1.6 on average (5 too high), and the 12 solutes in cobalt by a factor of 1.6 on average (11 too low). The worst was a magnetic solute, too low by a factor of 4.9 in r²SCAN, but within a quarter in three other functionals. The main method differed from 6 less certain values, among them Ru's only two, by a factor of 2.3 on average. We found no measurement for Rh, Ir or a compound."], "members": [{"member": "C bound to a vacancy on the Al site 4i (number 4)", "note": "Its final runs have a smearing of 0.03 eV, in place of our usual 0.1, unless this note says otherwise. Defects add very much in this crystal, as they do in semimetals. The value is only the slope at vanishing concentration, with the pure, cold crystal's Fermi level. A whole at.% would shift and blur the bands, and may add far less, as it may at room temperature. In r²SCAN, PBEsol, RPBE and LAK the program warns that the defect's disturbance fills the supercell.", "r²SCAN": 6630.0, "PBEsol": 5770.0, "RPBE": 6500.0, "LAK": 8070.0}, {"member": "N bound to a vacancy on the Al site 4i (number 4)", "note": "Defects add very much in this crystal, as they do in semimetals. The value is only the slope at vanishing concentration, with the pure, cold crystal's Fermi level. A whole at.% would shift and blur the bands, and may add far less, as it may at room temperature.", "r²SCAN": 1840.0, "PBEsol": 1390.0, "RPBE": 1570.0, "LAK": 2610.0}, {"member": "O bound to a vacancy on the Al site 4i (number 4)", "note": "Defects add very much in this crystal, as they do in semimetals. The value is only the slope at vanishing concentration, with the pure, cold crystal's Fermi level. A whole at.% would shift and blur the bands, and may add far less, as it may at room temperature. The small cell's value is 101% higher, so the large one's may not have converged. In r²SCAN, PBEsol, RPBE and LAK the program warns that the defect's disturbance fills the supercell. In PBEsol the sum over the host's states may be over 5% off, by the program's own estimate.", "r²SCAN": 4130.0, "PBEsol": 4380.0, "RPBE": 4770.0, "LAK": 4640.0}, {"member": "Cl", "note": "Defects add very much in this crystal, as they do in semimetals. The value is only the slope at vanishing concentration, with the pure, cold crystal's Fermi level. A whole at.% would shift and blur the bands, and may add far less, as it may at room temperature. The small cell's value is 29% lower, so the large one's may not have converged. Its r²SCAN energy of formation is about 0.3 eV lower than in the small cell, and so may not have converged. In r²SCAN, PBEsol, RPBE and LAK the program warns that the defect's disturbance fills the supercell.", "r²SCAN": 15300.0, "PBEsol": 13700.0, "RPBE": 15600.0, "LAK": 17800.0}], "agreement": {"margin": 0.1, "all methods": {"on_each_member's_sign": {"agree": 4, "disagree": 0}, "on_each_pair's_order": {"agree": 6, "disagree": 0}}, "PBEsol against r²SCAN": {"on_each_member's_sign": {"agree": 4, "disagree": 0}, "on_each_pair's_order": {"agree": 6, "disagree": 0}, "mean_difference": -665.0, "mean_absolute_difference_as_percent_of_the_mean_size": 11.3, "mean_absolute_difference_in_changes_between_members_as_percent_of_their_mean_size": 13.9}, "RPBE against r²SCAN": {"on_each_member's_sign": {"agree": 4, "disagree": 0}, "on_each_pair's_order": {"agree": 6, "disagree": 0}, "mean_difference": 135.0, "mean_absolute_difference_as_percent_of_the_mean_size": 4.8, "mean_absolute_difference_in_changes_between_members_as_percent_of_their_mean_size": 7.4}, "LAK against r²SCAN": {"on_each_member's_sign": {"agree": 4, "disagree": 0}, "on_each_pair's_order": {"agree": 6, "disagree": 0}, "mean_difference": 1300.0, "mean_absolute_difference_as_percent_of_the_mean_size": 18.7, "mean_absolute_difference_in_changes_between_members_as_percent_of_their_mean_size": 15.5}}}]}